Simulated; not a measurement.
{"formula": "Sr2SnBi4", "space_group": "I4/mmm", "property": "orbital make-up of the electronic states", "method": {"name": "r²SCAN+rVV10, with Löwdin's projections of the states", "program": "our DFT code", "known_error": "In our tests on 61 crystals, our DFT code and VASP agreed within 0.05 eV on a centre and 1 point on a share nine times in ten, but another choice of orbitals often changes a share by 10 to 60% of itself, and typically moves a centre by 0.1 eV, or by 0.3 for an early metal's d and 0.7 for a metal's p."}, "notes": ["Our DFT code projects the states on free atoms' orbitals, made orthogonal by Löwdin's method, and our own script averages over energy, so counts and shares are approximate.", "A shell's centre is the mean energy of the middle 80% of its filled states, over all its element's atoms, and its marks are the means around their 10% and 90% points. Its count includes its share of the bonds, so a formally empty shell has one too.", "Energies are from the Fermi level, and states are counted down to −17 eV. A shell may have gaps between its marks, so its centre is a mean and needn't be a level. Weight in a distant band can pull a mark far out, and the centre too.", "Densities of states are of both spins, and are converged to about 5%, except beside narrow peaks and in dips. Those at the Fermi level are averaged over about 0.1 eV, so beside a steep edge they take in its tail.", "The rest of the states lies in shells that aren't named, such as most elements' outer s, or in no orbital, as between the atoms. Most metals' empty p shells aren't projected on, so their neighbours' counts and shares take in part of that weight.", "The empty d shell of Sr is projected on for the shares, and not for the counts.", "The d shell of Sr is wide enough to take in part of the neighbours' states, so its weight at the Fermi level can be too high.", "These states are calculated without spin–orbit coupling, which would split Bi 6p and Sn 5p."], "values": {"filled_shells": {"Sn 5s": {"electrons_per_atom": 1.8, "centre_eV": -6.9, "lower_mark_eV": -8.2, "upper_mark_eV": -2.1}, "Sn 5p": {"electrons_per_atom": 2.6, "centre_eV": -2.51, "lower_mark_eV": -6.6, "upper_mark_eV": -0.4}, "Bi 6s": {"electrons_per_atom": 1.9, "centre_eV": -10.83, "lower_mark_eV": -12.1, "upper_mark_eV": -7.1}, "Bi 6p": {"electrons_per_atom": 3.6, "centre_eV": -2.37, "lower_mark_eV": -5.1, "upper_mark_eV": -0.7}}, "states_at_the_fermi_level_per_eV_per_atom": 0.45, "mean_states_per_eV_per_atom_in_ranges_from_the_fermi_level": {"−1.5 to 0 eV": 0.5, "−0.3 to 0 eV": 0.45, "0 to 0.3 eV": 0.49, "0 to 1.5 eV": 0.46}, "shares_at_the_fermi_level_percent": {"Bi 6p": 53, "Sn 5p": 22, "Sr 4d": 16, "Bi 6s": 5, "Sn 5s": 1, "the rest": 3}, "states_at_the_fermi_level_per_eV_per_atom_of_its_element": {"Sr 4d": 0.25, "Sn 5s": 0.042, "Sn 5p": 0.69, "Bi 6s": 0.037, "Bi 6p": 0.41}}, "structure": {"cell": {"a": 6.797, "c": 10.264}, "sites": [["Sr", "4c", 0, 0.5, 0], ["Sn", "2a", 0, 0, 0], ["Bi", "8f", 0.25, 0.25, 0.25]], "relaxed_in": "r²SCAN+rVV10", "starting_structure": "a calculated one from the Alexandria database"}, "ground_state": {"method": "r²SCAN+rVV10", "program": "our DFT code", "energy_above_hull_meV_per_atom": 91, "magnetic_order": "none"}, "notes_on_the_results": {"notes": ["Within 1.5 eV of the Fermi level the density of states, per eV and atom and averaged over about 0.1 eV, is highest (0.65) at −1.30 eV. Within 1.5 eV of the Fermi level it is lowest (0.33) at −0.75 eV.", "The remaining notes are on the crystal's structure and ground state.", "The crystal's relaxation began in space group Fmmm with 7 atoms in the primitive cell, and ended within 0.03 Å of the higher symmetry of space group I4/mmm."]}, "run_times": {"this_property": ["Our DFT code, r²SCAN+rVV10 single point with density of states, 2 runs (7 atoms, 7×7×7 k-mesh, 13×13×13 k-mesh for the density of states): 34 s each on 16 vCPUs (AMD EPYC).", "Of these, the runs added for the analysis of the shells (methods run: r²SCAN+rVV10) used 9.1 vCPU-minutes.", "Of these, the runs added for the analysis of the Fermi level (methods run: r²SCAN+rVV10) used 9.1 vCPU-minutes.", "A calculation may also rest on runs that weren't added for it."]}}